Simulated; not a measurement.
{"formula": "SrFeGa3", "space_group": "Pm-3m", "property": "electric field gradients and quadrupole couplings", "method": {"name": "r²SCAN", "program": "dft", "known_error": "In our tests on 74 crystals, none a known magnet or with a U, 83 quadrupole couplings lay typically 10% from the measured ones, but small ones can be far off, and in four salts with nearly degenerate d orbitals Fe's Mössbauer splittings were mostly 1.6 to 3 times too large."}, "notes": ["The gradients are for atoms at rest. Vzz is the tensor's principal value of largest size. A coupling is the size of eQVzz/h, for the isotope's tabulated quadrupole moment Q (Stone, IAEA, INDC(NDS)-0833, 2021).", "The gradients are those of the magnetic state, whose order, uneven filling of the orbitals or slight distortion can give a site a gradient or an asymmetry that the structure's symmetry forbids. Where it makes a site's atoms differ, the largest is given. An NQR line leaves out the hyperfine field of that order, which would split it.", "The remaining notes are on the crystal's structure and ground state.", "r²SCAN puts the magnetic metals Cr, Fe and Co too low in energy beside many of their compounds, so one that has been made can seem unstable, most of all where that element is among its competing phases.", "r²SCAN can give a metal moments that are too large, or that the real one lacks, and can choose the wrong order."], "structure": {"cell": {"a": 4.655}, "sites": [["Sr", "1a", 0, 0, 0], ["Fe", "1b", 0.5, 0.5, 0.5], ["Ga", "3c", 0, 0.5, 0.5]], "relaxed_in": "r²SCAN", "starting_structure": "a calculated one from the Alexandria database"}, "values": {"sites": {"Sr": {"Vzz_1e21_V_per_m2": 0.0}, "Fe": {"Vzz_1e21_V_per_m2": 0.0}, "Ga": {"Vzz_1e21_V_per_m2": -15.2, "asymmetry": 0.0, "Vzz_axis": "along ⟨100⟩ (towards a neighbouring Fe)", "isotope": "69Ga", "quadrupole_coupling_size_MHz": 63.0, "highest_NQR_line_MHz": 31.5}}}, "ground_state": {"method": "r²SCAN", "program": "dft", "energy_above_hull_meV_per_atom": 154, "magnetic_order": "antiferromagnetic"}, "notes_on_the_results": {"notes": ["Among the atoms of Ga, Vzz lies along 3 different directions.", "By Löwdin's projections, Ga's p orbital along the axis of Vzz holds 0.83 electrons, and the two across it 0.62 each on average. These counts move charge from anions to cations, so they compare only between sites with like neighbours, and to about 0.03 electron. In our tests such counts followed large changes of a gradient, but not always those of about 10%."]}, "run_times": {"this_property": ["r²SCAN single point with electric field gradients, 2 runs (10 atoms, spin-polarised): 14 s (1,024 k-points) and 15 s (2,000 k-points) on 16 vCPUs (AMD EPYC).", "r²SCAN single point (10 atoms, 432 k-points, spin-polarised): 21 s on 4 vCPUs (AMD EPYC).", "Together these used 9.1 vCPU-minutes."]}}